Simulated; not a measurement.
{"formula": "Sr2AgGa3Sn4", "space_group": "P-4m2", "property": "relaxed structure and formation energy", "method": {"name": "r²SCAN", "program": "dft", "known_error": "On alloys and other crystals with few anions or none in our tests, it missed measured formation enthalpies by 0.05 eV per atom and volumes by 1.5% on average. Its competing phases and elements may have used any of our builds. Put on one zero, their energies agreed within 0.13 meV per atom in nine of ten, but about one magnetic run in fifty ended in another state."}, "notes": ["A learned potential took the relaxation's first steps, and DFT finished it. No distortion of lower symmetry was looked for, except any that an order of spins or orbitals brings, so the crystal may be unstable against one.", "The values with spin–orbit coupling rest on a further run, with no atom moved. All the others leave it out.", "The hull is built from a list of measured and predicted phases of these elements, in the same method. Most of those were relaxed by a learned potential and then loosely by DFT, which in a few left the potential's cell as it was.", "In our tests the cohesive energies of 22 transition metals missed by 0.4 eV per atom on average, and a compound carries its elements' errors in proportion.", "The states at the Fermi level are averaged over about 0.1 eV.", "A label such as Ga1 counts that element's sites, in the structure's order.", "The formation energy is relative to fcc Sr (ferromagnetic in r²SCAN, unlike the real metal; the moments lower that metal by about 8 meV per Sr atom), fcc Ag, α-Ga and grey Sn.", "Our list of phases has no other structure of this formula, so none was compared.", "r²SCAN puts grey tin, the reference for Sn, about 0.1 eV per atom too far below white tin, the metal (against the real difference in Mehl et al., arXiv:2010.07168). So a metal's formation energy can be about 0.1 eV too high for each Sn atom, as our fit to measured intermetallics also finds, with a wide scatter. That changes its energy above the hull only where elemental Sn is a competing phase."], "structure": {"cell": {"a": 4.92, "c": 10.771}, "sites": [["Sr", "2g", 0, 0.5, 0.2362], ["Ag", "1a", 0, 0, 0], ["Ga", "1b", 0.5, 0.5, 0], ["Ga", "2g", 0, 0.5, 0.6259], ["Sn", "1c", 0.5, 0.5, 0.5], ["Sn", "1d", 0, 0, 0.5], ["Sn", "2g", 0, 0.5, 0.8719]], "relaxed_in": "r²SCAN", "before_relaxation": {"source": "a calculated one from the Alexandria database", "space_group": "P-4m2", "cell": {"a": 4.943, "c": 10.971}, "sites": [["Sr", "2g", 0, 0.5, 0.2382], ["Ag", "1a", 0, 0, 0], ["Ga", "1b", 0.5, 0.5, 0], ["Ga", "2g", 0, 0.5, 0.6271], ["Sn", "1c", 0.5, 0.5, 0.5], ["Sn", "1d", 0, 0, 0.5], ["Sn", "2g", 0, 0.5, 0.8712]]}}, "values": {"formation_energy_eV_per_atom": -0.339, "energy_above_hull_meV_per_atom": 71, "cohesive_energy_eV_per_atom": 3.14, "band_gap_eV": 0.0, "states_at_fermi_level_per_eV_per_atom": 0.28, "unenhanced_sommerfeld_coefficient_mJ_per_K2_per_mol_of_atoms": 0.66, "density_g_per_cm3": 6.16, "volume_Å3_per_atom": 26.07, "magnetic_order": "none", "formation_energy_with_spin_orbit_eV_per_atom": -0.339, "band_gap_with_spin_orbit_eV": 0.0, "states_at_fermi_level_with_spin_orbit_per_eV_per_atom": 0.28, "dimensions_of_bonding": 3, "is_polar": false, "nearest_neighbours_Å": {"Ga–Sn": 2.65, "Ag–Sn": 2.82, "Sr–Ag": 3.54}, "neighbours": {"Sr": "2 Ag at 3.54 Å, 6 Ga (2 at 3.54 and 4 at 3.78 Å) and 8 Sn (4 at 3.67 and 4 at 3.76 Å) [1 more Sn at 3.92 Å]", "Ag": "4 Sn at 2.82 Å, 4 Ga at 3.48 Å and 4 Sr at 3.54 Å", "Ga1": "4 Sn at 2.82 Å, 4 Ag at 3.48 Å and 4 Sr at 3.54 Å", "Ga2": "5 Sn (1 at 2.65 and 4 at 2.81 Å) and 4 Sr at 3.78 Å", "Sn1 and Sn2": "4 Ga at 2.81 Å, 4 Sn at 3.48 Å and 4 Sr at 3.76 Å", "Sn3": "3 Ga (1 at 2.65 and 2 at 2.82 Å), 2 Ag at 2.82 Å and 4 Sr at 3.67 Å [1 more Sr at 3.92 Å]"}, "lowest_mixture_of_other_formulas": [{"formula": "SrGa4", "space_group": "I4/mmm", "share_of_atoms": 0.375, "formation_energy_eV_per_atom": -0.479, "structure_is_from": "the Materials Project"}, {"formula": "SrAg2Sn2", "space_group": "I4/mmm", "share_of_atoms": 0.25, "formation_energy_eV_per_atom": -0.381, "structure_is_from": "the Materials Project"}, {"formula": "SrSn2", "space_group": "P6_3mc", "share_of_atoms": 0.225, "formation_energy_eV_per_atom": -0.604, "structure_is_by_analogy": true}, {"formula": "Sn", "share_of_atoms": 0.15}], "energy_above_that_mixture_meV_per_atom": 71}, "notes_on_the_results": {"notes": ["No moments survive from a start with parallel spins.", "Its electrons could fill whole bands, but these overlap the next by at least 1.53 eV."]}, "run_times": {"relaxation_and_ground_state": ["The learned potential PET-MAD, first guess at the structure, which DFT may not use (10 atoms): 13 s on 4 vCPUs (AMD EPYC).", "r²SCAN single point, 4 runs (10 atoms): from 10 s (128 k-points, spin-polarised, light settings) to 20 s (384 k-points) on 4 vCPUs (AMD EPYC), summing to 61 s.", "r²SCAN relaxation, 2 runs (10 atoms): 11 s (144 k-points, 4 steps) and 24 s (384 k-points, 5 steps) on 16 vCPUs (AMD EPYC).", "r²SCAN single point with band energies (10 atoms, 192 k-points, bands at 104 k-points): 14 s on 16 vCPUs (AMD EPYC).", "r²SCAN single point with density of states (10 atoms, 72 k-points, 576-point k-mesh for the density of states): 31 s on 4 vCPUs (Intel Xeon).", "r²SCAN+SOC single point with density of states (10 atoms, 72 k-points, 576-point k-mesh for the density of states): 29 s on 16 vCPUs (AMD EPYC).", "Together these used 28 vCPU-minutes."]}}